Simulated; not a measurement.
{"property": "energy of a planar fault in a random alloy", "host": "GaAs", "host_structure": "zinc-blende", "alloy": "Ga(1−x)Al(x)As at x = 1", "fault": "intrinsic stacking fault on (1 1 1)", "series": ["The intrinsic stacking fault on (1 1 1) in zinc-blende Ga(1−x)Al(x)As"], "definition": "The energy is the excess over the same cell before it slips, for each unit of area. This is a pure end of the alloys' series, in their cell and settings, which are less converged than those of a pure crystal's own record.", "method": "r²SCAN, with plane waves and PAW, in a leaning periodic cell of 144 atoms with no vacuum, and one fault in its 20 Å. Its volume and atoms were relaxed. After each slip the atoms and the cell's height relaxed again. The plane waves faded out smoothly about a cutoff of 390 eV, with Gaussian smearing of 0.02 eV, and energies are taken to zero width. It was relaxed on 2×2×1 k-points, and its energy is on 3×3×1. The DFT code's search for lower electronic states ran on each final structure, and included magnetic ones. HSE06 and PBEsol repeated it as single points on r²SCAN's structures, at 300 and 300 eV. The structures were scaled by 0.999 for PBEsol, which brings the pure host to that functional's own volume. HSE06 took the coarser mesh, and its energies add r²SCAN's change from that to the finer one. There is no spin–orbit coupling, and no vibration or temperature.", "known_errors": "The changes from the pure host missed their check against six measured alloys, of Cu, Ag, Ni and Ge. All fell, as measured, but five fell too far, and the median error was 91% (19 mJ/m²). In Cu that can take the energy below zero, where the measured ones stay positive. The one semiconductor was GeSi, whose measured change is within its own error. Real alloys needn't be random. Denser k-meshes moved three metallic alloys' energies by about 2 mJ/m² or less, which is up to a third of a small one. Six pure metals in this short cell were within 3 mJ/m² of their own records, which is 16% for Ag. Dilute cells from different seeds can be alike, and then understate the error.", "fault_energy_mJ_per_m2": {"r2SCAN": 26.0, "HSE06": 22.5, "PBEsol": 16.6}, "agreement": "The methods agree on the sign. They span 9.4, or 43% of their mean size.", "at_the_fault_r2SCAN": {"on_the_coarser_mesh_mJ_per_m2": 26.0, "expansion_along_the_normal_ang": 0.023, "bonds_across_a_plane": {"Al–As": {"count": 36.0, "mean_ang": 2.461}}}, "before_the_slip_r2SCAN": {"a_ang": 5.679, "a_over_the_host's": 1.0019, "bonds_in_the_cell": {"Al–As": {"count": 288.0, "mean_ang": 2.459}}, "mean_bader_charges_e": {"Al": 2.11, "As": -2.11}, "cell_ang": [[12.047, -6.955, 0.0], [0.0, 13.91, 0.0], [0.0, 0.0, 19.672]], "atoms_ang": ["Al 2.008 1.159 0.410", "Al 4.016 4.637 0.410", "Al 6.023 1.159 0.410", "Al 8.031 4.637 0.410", "Al 10.039 1.159 0.410", "Al 0.000 11.592 0.410", "Al 2.008 8.114 0.410", "Al 4.016 -2.318 0.410", "Al 6.023 8.114 0.410", "Al 8.031 -2.318 0.410", "Al 10.039 -5.796 0.410", "Al 0.000 4.637 0.410", "As 2.008 1.159 2.869", "As 4.016 4.637 2.869", "As 6.023 1.159 2.869", "As 8.031 4.637 2.869", "As 10.039 1.159 2.869", "As 0.000 11.592 2.869", "As 2.008 8.114 2.869", "As 4.016 -2.318 2.869", "As 6.023 8.114 2.869", "As 8.031 -2.318 2.869", "As 10.039 -5.796 2.869", "As 0.000 4.637 2.869", "Al 4.016 2.318 3.689", "Al 6.023 5.796 3.689", "Al 8.031 2.318 3.689", "Al 10.039 5.796 3.689", "Al 0.000 9.274 3.689", "Al 2.008 -1.159 3.689", "Al 4.016 9.274 3.689", "Al 6.023 -1.159 3.689", "Al 8.031 -4.637 3.689", "Al 10.039 -1.159 3.689", "Al 0.000 2.318 3.689", "Al 2.008 5.796 3.689", "As 4.016 2.318 6.148", "As 6.023 5.796 6.148", "As 8.031 2.318 6.148", "As 10.039 5.796 6.148", "As 0.000 9.274 6.148", "As 2.008 -1.159 6.148", "As 4.016 9.274 6.148", "As 6.023 -1.159 6.148", "As 8.031 -4.637 6.148", "As 10.039 -1.159 6.148", "As 0.000 2.318 6.148", "As 2.008 5.796 6.148", "Al 0.000 0.000 6.967", "Al 2.008 3.478 6.967", "Al 4.016 0.000 6.967", "Al 6.023 3.478 6.967", "Al 8.031 0.000 6.967", "Al 10.039 3.478 6.967", "Al 0.000 6.955 6.967", "Al 2.008 10.433 6.967", "Al 4.016 6.955 6.967", "Al 6.023 -3.478 6.967", "Al 8.031 6.955 6.967", "Al 10.039 -3.478 6.967", "As 0.000 0.000 9.426", "As 2.008 3.478 9.426", "As 4.016 0.000 9.426", "As 6.023 3.478 9.426", "As 8.031 0.000 9.426", "As 10.039 3.478 9.426", "As 0.000 6.955 9.426", "As 2.008 10.433 9.426", "As 4.016 6.955 9.426", "As 6.023 -3.478 9.426", "As 8.031 6.955 9.426", "As 10.039 -3.478 9.426", "Al 2.008 1.159 10.246", "Al 4.016 4.637 10.246", "Al 6.023 1.159 10.246", "Al 8.031 4.637 10.246", "Al 10.039 1.159 10.246", "Al 0.000 11.592 10.246", "Al 2.008 8.114 10.246", "Al 4.016 -2.318 10.246", "Al 6.023 8.114 10.246", "Al 8.031 -2.318 10.246", "Al 10.039 -5.796 10.246", "Al 0.000 4.637 10.246", "As 2.008 1.159 12.705", "As 4.016 4.637 12.705", "As 6.023 1.159 12.705", "As 8.031 4.637 12.705", "As 10.039 1.159 12.705", "As 0.000 11.592 12.705", "As 2.008 8.114 12.705", "As 4.016 -2.318 12.705", "As 6.023 8.114 12.705", "As 8.031 -2.318 12.705", "As 10.039 -5.796 12.705", "As 0.000 4.637 12.705", "Al 4.016 2.318 13.525", "Al 6.023 5.796 13.525", "Al 8.031 2.318 13.525", "Al 10.039 5.796 13.525", "Al 0.000 9.274 13.525", "Al 2.008 -1.159 13.525", "Al 4.016 9.274 13.525", "Al 6.023 -1.159 13.525", "Al 8.031 -4.637 13.525", "Al 10.039 -1.159 13.525", "Al 0.000 2.318 13.525", "Al 2.008 5.796 13.525", "As 4.016 2.318 15.984", "As 6.023 5.796 15.984", "As 8.031 2.318 15.984", "As 10.039 5.796 15.984", "As 0.000 9.274 15.984", "As 2.008 -1.159 15.984", "As 4.016 9.274 15.984", "As 6.023 -1.159 15.984", "As 8.031 -4.637 15.984", "As 10.039 -1.159 15.984", "As 0.000 2.318 15.984", "As 2.008 5.796 15.984", "Al 0.000 0.000 16.803", "Al 2.008 3.478 16.803", "Al 4.016 0.000 16.803", "Al 6.023 3.478 16.803", "Al 8.031 0.000 16.803", "Al 10.039 3.478 16.803", "Al 0.000 6.955 16.803", "Al 2.008 10.433 16.803", "Al 4.016 6.955 16.803", "Al 6.023 -3.478 16.803", "Al 8.031 6.955 16.803", "Al 10.039 -3.478 16.803", "As 0.000 0.000 19.262", "As 2.008 3.478 19.262", "As 4.016 0.000 19.262", "As 6.023 3.478 19.262", "As 8.031 0.000 19.262", "As 10.039 3.478 19.262", "As 0.000 6.955 19.262", "As 2.008 10.433 19.262", "As 4.016 6.955 19.262", "As 6.023 -3.478 19.262", "As 8.031 6.955 19.262", "As 10.039 -3.478 19.262"]}, "run_times": ["r²SCAN relaxation of the perfect crystal, in the DFT code (2 atoms): 9 s on 8 vCPUs (AMD EPYC).", "r²SCAN relaxation and single point of the perfect alloy, in the DFT code (144 atoms): 184 s on 16 vCPUs (AMD EPYC).", "r²SCAN relaxation and single point of the alloy, slipped on one plane, in the DFT code (144 atoms): 159 s on 16 vCPUs (AMD EPYC).", "HSE06 single points on r²SCAN's structures, in the DFT code (144 atoms): 30 s on one H200.", "PBEsol search for the perfect crystal's volume, in the DFT code (2 atoms): 3 s on 8 vCPUs (AMD EPYC).", "PBEsol single points on r²SCAN's structures, in the DFT code, 2 runs (144 atoms): 31 to 36 s each on 16 vCPUs (AMD EPYC)."]}